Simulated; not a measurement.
{"material": "amorphous Nb₀.₈Ge₀.₂O₂.₄ on 4H-SiC", "family": "amorphous insulators on GaN and silicon carbide", "design": {"channel": "4H-SiC", "host": "Nb", "guest": "Ge", "share": 0.2, "nitrogen": 0}, "what": "one periodic stack of amorphous Nb₀.₈Ge₀.₂O₂.₄ and 4H-SiC(0001), with two interfaces", "formula": "Nb24C120Ge6H24O84Si120", "method": "Quenched from the melt with the learned potential PET-MAD, and partly relaxed in r²SCAN with the channel's inner planes held. The barriers use this stack's line-up, HSE06 edges for the channel, and dielectric-dependent PBE0 edges for the vibrating glass. The channel is two mirrored halves, whose backs are capped with hydrogen and face each other across a gap.", "check_against_measurements": {"summary": "Barriers for holes were compared with 18 photoemission values from three groups, mostly of simple oxides on GaN. A change of insulator within one group's values was 0.63 eV off, against 1.03 eV for predicting no change, but among the metal oxides alone it was hardly better than predicting no change. Barriers for electrons failed the same check (1.6 eV off, no better than no change), and oxynitrides, the interface's own dipole and the other properties are unchecked.", "properties": {"barrier for holes": {"bar": "missed, with an error in a change of 0.63 eV, where 0.5 was allowed and predicting no change gives 1.03", "least_change_taken_as_resolved": "0.65 eV"}}, "failed": {"barrier for electrons": "an error in a change of 1.63 eV, against a bar of 0.50 and 1.60 for predicting no change"}}, "known_limit": "Against 12 measured cases on GaN and SiC, ten of this method's conduction edges were within about 0.8 eV, as often high as low. MgO's was about 3 eV too low, and that of an oxide of Al and Ti 1.5 eV too high. So a change in the barrier for electrons between insulators was no better than predicting none.", "caveats": ["By our own rule, a cell is partly crystallised if its cations' strongest Bragg peak is over half a perfect crystal's. Glassy ones have 0.15 to 0.4 of it, and some lie between.", "The hybrid's gaps of these glasses can miss those of real films by about 2 eV either way. Silica's is 9.9 eV against a measured 8.9 (Afanas'ev and Stesmans, 2000), and MgO's barriers on GaN are 2.3 eV for holes and 0.1 for electrons, against a measured 1.2 and 2.8 (Supardan and colleagues, 2019)."], "quench_ps": 13.8, "partly_crystallised": false, "strongest_bragg_peak_of_the_cations": 0.21, "barriers_ev": {"electrons": -0.783, "holes": 3.273}, "r2scan_gap_at_one_k_point_ev": 1.218, "largest_force_left_ev_angstrom": 1.443, "structure_from_learned_potential": {"lattice_angstrom": [[9.228, 5.328, 0.0], [-9.228, 5.328, 0.0], [0.0, 0.0, 48.74]], "sites_fractional": [["Si", 0.0036, 0.5027, 0.5632], ["Si", 0.1647, 0.8303, 0.5628], ["Si", 0.0005, 0.0016, 0.5628], ["Si", 0.1631, 0.3303, 0.5628], ["Si", 0.3326, 0.6674, 0.5621], ["Si", 0.3299, 0.1676, 0.5622], ["Si", 0.5006, 0.4987, 0.5625], ["Si", 0.6626, 0.831, 0.5622], ["Si", 0.4979, 0.9963, 0.5618], ["Si", 0.661, 0.3288, 0.5621], ["Si", 0.8293, 0.6687, 0.5633], ["Si", 0.8291, 0.1672, 0.5624], ["C", 0.1668, 0.6665, 0.5487], ["C", 0.3314, 0.9998, 0.5503], ["C", 0.1645, 0.1662, 0.5488], ["C", 0.3318, 0.4985, 0.5505], ["C", 0.4984, 0.8318, 0.5487], ["C", 0.4975, 0.3322, 0.5489], ["C", 0.6642, 0.6662, 0.549], ["C", 0.8316, 0.9995, 0.5504], ["C", 0.6631, 0.1646, 0.5487], ["C", 0.8319, 0.4998, 0.5513], ["C", 0.9985, 0.8332, 0.5502], ["C", 0.9982, 0.3332, 0.55], ["Si", 0.1667, 0.6666, 0.5106], ["Si", 0.3329, 1.0, 0.5111], ["Si", 0.1663, 0.1666, 0.5106], ["Si", 0.333, 0.4996, 0.5112], ["Si", 0.4997, 0.833, 0.5104], ["Si", 0.4995, 0.3331, 0.5106], ["Si", 0.6662, 0.6665, 0.5106], ["Si", 0.8331, 0.9999, 0.5111], ["Si", 0.666, 0.1663, 0.5105], ["Si", 0.8332, 0.5002, 0.5115], ["Si", 0.9997, 0.8333, 0.5112], ["Si", 0.9998, 0.3334, 0.511], ["C", 0.1667, 0.5, 0.4978], ["C", 0.3333, 0.8333, 0.4978], ["C", 0.1667, 1.0, 0.4978], ["C", 0.3333, 0.3333, 0.4978], ["C", 0.5, 0.6667, 0.4978], ["C", 0.5, 0.1667, 0.4978], ["C", 0.6667, 0.5, 0.4978], ["C", 0.8333, 0.8333, 0.4978], ["C", 0.6667, 1.0, 0.4978], ["C", 0.8333, 0.3333, 0.4978], ["C", 0.0, 0.6667, 0.4978], ["C", 0.0, 0.1667, 0.4978], ["Si", 0.1667, 0.5, 0.4589], ["Si", 0.3333, 0.8333, 0.4589], ["Si", 0.1667, 1.0, 0.4589], ["Si", 0.3333, 0.3333, 0.4589], ["Si", 0.5, 0.6667, 0.4589], ["Si", 0.5, 0.1667, 0.4589], ["Si", 0.6667, 0.5, 0.4589], ["Si", 0.8333, 0.8333, 0.4589], ["Si", 0.6667, 1.0, 0.4589], ["Si", 0.8333, 0.3333, 0.4589], ["Si", 0.0, 0.6667, 0.4589], ["Si", 0.0, 0.1667, 0.4589], ["C", 0.1667, 0.6667, 0.446], ["C", 0.3333, 0.0, 0.446], ["C", 0.1667, 0.1667, 0.446], ["C", 0.3333, 0.5, 0.446], ["C", 0.5, 0.8333, 0.446], ["C", 0.5, 0.3333, 0.446], ["C", 0.6667, 0.6667, 0.446], ["C", 0.8333, 0.0, 0.446], ["C", 0.6667, 0.1667, 0.446], ["C", 0.8333, 0.5, 0.446], ["C", 0.0, 0.8333, 0.446], ["C", 0.0, 0.3333, 0.446], ["Si", 0.1667, 0.6667, 0.4073], ["Si", 0.3333, 0.0, 0.4073], ["Si", 0.1667, 0.1667, 0.4073], ["Si", 0.3333, 0.5, 0.4073], ["Si", 0.5, 0.8333, 0.4073], ["Si", 0.5, 0.3333, 0.4073], ["Si", 0.6667, 0.6667, 0.4073], ["Si", 0.8333, 0.0, 0.4073], ["Si", 0.6667, 0.1667, 0.4073], ["Si", 0.8333, 0.5, 0.4073], ["Si", 0.0, 0.8333, 0.4073], ["Si", 0.0, 0.3333, 0.4073], ["C", 1.0, 0.5, 0.3945], ["C", 0.1667, 0.8333, 0.3945], ["C", 0.0, 0.0, 0.3945], ["C", 0.1667, 0.3333, 0.3945], ["C", 0.3333, 0.6667, 0.3945], ["C", 0.3333, 0.1667, 0.3945], ["C", 0.5, 0.5, 0.3945], ["C", 0.6667, 0.8333, 0.3945], ["C", 0.5, 1.0, 0.3945], ["C", 0.6667, 0.3333, 0.3945], ["C", 0.8333, 0.6667, 0.3945], ["C", 0.8333, 0.1667, 0.3945], ["Si", 1.0, 0.5, 0.3556], ["Si", 0.1667, 0.8333, 0.3556], ["Si", 0.0, 0.0, 0.3556], ["Si", 0.1667, 0.3333, 0.3556], ["Si", 0.3333, 0.6667, 0.3556], ["Si", 0.3333, 0.1667, 0.3556], ["Si", 0.5, 0.5, 0.3556], ["Si", 0.6667, 0.8333, 0.3556], ["Si", 0.5, 1.0, 0.3556], ["Si", 0.6667, 0.3333, 0.3556], ["Si", 0.8333, 0.6667, 0.3556], ["Si", 0.8333, 0.1667, 0.3556], ["C", 0.1667, 0.6667, 0.3427], ["C", 0.3333, 0.0, 0.3427], ["C", 0.1667, 0.1667, 0.3427], ["C", 0.3333, 0.5, 0.3427], ["C", 0.5, 0.8333, 0.3427], ["C", 0.5, 0.3333, 0.3427], ["C", 0.6667, 0.6667, 0.3427], ["C", 0.8333, 0.0, 0.3427], ["C", 0.6667, 0.1667, 0.3427], ["C", 0.8333, 0.5, 0.3427], ["C", 0.0, 0.8333, 0.3427], ["C", 0.0, 0.3333, 0.3427], ["H", 0.1667, 0.6667, 0.3207], ["H", 0.3333, 0.0, 0.3207], ["H", 0.1667, 0.1667, 0.3207], ["H", 0.3333, 0.5, 0.3207], ["H", 0.5, 0.8333, 0.3207], ["H", 0.5, 0.3333, 0.3207], ["H", 0.6667, 0.6667, 0.3207], ["H", 0.8333, 0.0, 0.3207], ["H", 0.6667, 0.1667, 0.3207], ["H", 0.8333, 0.5, 0.3207], ["H", 0.0, 0.8333, 0.3207], ["H", 0.0, 0.3333, 0.3207], ["Si", 0.0001, 0.5034, 0.002], ["Si", 0.1671, 0.8414, 0.9998], ["Si", 0.0025, 0.0085, 0.0009], ["Si", 0.1648, 0.3421, 0.9998], ["Si", 0.3375, 0.6754, 0.0007], ["Si", 0.3318, 0.171, 0.0011], ["Si", 0.5004, 0.5085, 0.9992], ["Si", 0.6709, 0.8424, 0.001], ["Si", 0.4984, 0.0082, 0.9965], ["Si", 0.6676, 0.3388, 0.9985], ["Si", 0.8397, 0.6719, 0.9985], ["Si", 0.8328, 0.1684, 0.0], ["C", 0.1691, 0.6734, 0.0129], ["C", 0.3325, 0.0053, 0.0131], ["C", 0.1676, 0.1752, 0.0131], ["C", 0.3345, 0.506, 0.013], ["C", 0.5025, 0.8408, 0.0126], ["C", 0.5007, 0.3398, 0.0118], ["C", 0.6702, 0.6714, 0.0118], ["C", 0.8357, 0.0051, 0.0142], ["C", 0.6674, 0.1727, 0.0119], ["C", 0.8327, 0.5042, 0.0128], ["C", 0.9999, 0.8388, 0.013], ["C", 0.9983, 0.3357, 0.0137], ["Si", 0.1676, 0.6683, 0.0516], ["Si", 0.3335, 0.0007, 0.0513], ["Si", 0.1667, 0.1681, 0.0517], ["Si", 0.3337, 0.5009, 0.0516], ["Si", 0.5004, 0.8352, 0.0512], ["Si", 0.5004, 0.3345, 0.0511], ["Si", 0.6675, 0.6673, 0.0511], ["Si", 0.8336, 0.0007, 0.0521], ["Si", 0.6665, 0.1676, 0.0507], ["Si", 0.8326, 0.5003, 0.0514], ["Si", 0.9997, 0.834, 0.0515], ["Si", 0.9994, 0.3331, 0.0519], ["C", 0.1667, 0.5, 0.0645], ["C", 0.3333, 0.8333, 0.0645], ["C", 0.1667, 1.0, 0.0645], ["C", 0.3333, 0.3333, 0.0645], ["C", 0.5, 0.6667, 0.0645], ["C", 0.5, 0.1667, 0.0645], ["C", 0.6667, 0.5, 0.0645], ["C", 0.8333, 0.8333, 0.0645], ["C", 0.6667, 1.0, 0.0645], ["C", 0.8333, 0.3333, 0.0645], ["C", 0.0, 0.6667, 0.0645], ["C", 0.0, 0.1667, 0.0645], ["Si", 0.1667, 0.5, 0.1033], ["Si", 0.3333, 0.8333, 0.1033], ["Si", 0.1667, 1.0, 0.1033], ["Si", 0.3333, 0.3333, 0.1033], ["Si", 0.5, 0.6667, 0.1033], ["Si", 0.5, 0.1667, 0.1033], ["Si", 0.6667, 0.5, 0.1033], ["Si", 0.8333, 0.8333, 0.1033], ["Si", 0.6667, 1.0, 0.1033], ["Si", 0.8333, 0.3333, 0.1033], ["Si", 0.0, 0.6667, 0.1033], ["Si", 0.0, 0.1667, 0.1033], ["C", 0.1667, 0.6667, 0.1163], ["C", 0.3333, 0.0, 0.1163], ["C", 0.1667, 0.1667, 0.1163], ["C", 0.3333, 0.5, 0.1163], ["C", 0.5, 0.8333, 0.1163], ["C", 0.5, 0.3333, 0.1163], ["C", 0.6667, 0.6667, 0.1163], ["C", 0.8333, 0.0, 0.1163], ["C", 0.6667, 0.1667, 0.1163], ["C", 0.8333, 0.5, 0.1163], ["C", 0.0, 0.8333, 0.1163], ["C", 0.0, 0.3333, 0.1163], ["Si", 0.1667, 0.6667, 0.155], ["Si", 0.3333, 0.0, 0.155], ["Si", 0.1667, 0.1667, 0.155], ["Si", 0.3333, 0.5, 0.155], ["Si", 0.5, 0.8333, 0.155], ["Si", 0.5, 0.3333, 0.155], ["Si", 0.6667, 0.6667, 0.155], ["Si", 0.8333, 0.0, 0.155], ["Si", 0.6667, 0.1667, 0.155], ["Si", 0.8333, 0.5, 0.155], ["Si", 0.0, 0.8333, 0.155], ["Si", 0.0, 0.3333, 0.155], ["C", 1.0, 0.5, 0.1678], ["C", 0.1667, 0.8333, 0.1678], ["C", 0.0, 0.0, 0.1678], ["C", 0.1667, 0.3333, 0.1678], ["C", 0.3333, 0.6667, 0.1678], ["C", 0.3333, 0.1667, 0.1678], ["C", 0.5, 0.5, 0.1678], ["C", 0.6667, 0.8333, 0.1678], ["C", 0.5, 1.0, 0.1678], ["C", 0.6667, 0.3333, 0.1678], ["C", 0.8333, 0.6667, 0.1678], ["C", 0.8333, 0.1667, 0.1678], ["Si", 1.0, 0.5, 0.2066], ["Si", 0.1667, 0.8333, 0.2066], ["Si", 0.0, 0.0, 0.2066], ["Si", 0.1667, 0.3333, 0.2066], ["Si", 0.3333, 0.6667, 0.2066], ["Si", 0.3333, 0.1667, 0.2066], ["Si", 0.5, 0.5, 0.2066], ["Si", 0.6667, 0.8333, 0.2066], ["Si", 0.5, 1.0, 0.2066], ["Si", 0.6667, 0.3333, 0.2066], ["Si", 0.8333, 0.6667, 0.2066], ["Si", 0.8333, 0.1667, 0.2066], ["C", 0.1667, 0.6667, 0.2196], ["C", 0.3333, 0.0, 0.2196], ["C", 0.1667, 0.1667, 0.2196], ["C", 0.3333, 0.5, 0.2196], ["C", 0.5, 0.8333, 0.2196], ["C", 0.5, 0.3333, 0.2196], ["C", 0.6667, 0.6667, 0.2196], ["C", 0.8333, 0.0, 0.2196], ["C", 0.6667, 0.1667, 0.2196], ["C", 0.8333, 0.5, 0.2196], ["C", 0.0, 0.8333, 0.2196], ["C", 0.0, 0.3333, 0.2196], ["H", 0.1667, 0.6667, 0.2415], ["H", 0.3333, 0.0, 0.2415], ["H", 0.1667, 0.1667, 0.2415], ["H", 0.3333, 0.5, 0.2415], ["H", 0.5, 0.8333, 0.2415], ["H", 0.5, 0.3333, 0.2415], ["H", 0.6667, 0.6667, 0.2415], ["H", 0.8333, 0.0, 0.2415], ["H", 0.6667, 0.1667, 0.2415], ["H", 0.8333, 0.5, 0.2415], ["H", 0.0, 0.8333, 0.2415], ["H", 0.0, 0.3333, 0.2415], ["O", 0.0066, 0.5034, 0.969], ["Nb", 0.6705, 0.4959, 0.7809], ["Nb", 0.9195, 0.625, 0.7191], ["O", 0.1595, 0.3651, 0.9667], ["O", 0.368, 0.0087, 0.7444], ["O", 0.316, 0.2972, 0.6406], ["Nb", 0.7571, 0.0092, 0.8482], ["O", 0.9768, 0.2486, 0.7632], ["O", 0.1546, 0.3119, 0.5963], ["O", 0.5497, 0.2806, 0.7744], ["O", 0.1495, 0.9364, 0.9177], ["O", 0.0767, 0.5254, 0.6525], ["O", 0.3055, 0.5304, 0.923], ["Ge", 0.4915, 0.821, 0.6192], ["O", 0.8399, 0.0168, 0.6956], ["O", 0.1282, 0.2496, 0.7045], ["O", 0.6345, 0.3024, 0.5954], ["O", 0.8109, 0.982, 0.8126], ["Nb", 0.132, 0.4969, 0.9412], ["O", 0.0039, 0.0235, 0.9672], ["O", 0.0004, 0.3679, 0.9167], ["Nb", 0.1346, 0.252, 0.7423], ["O", 0.0263, 0.7275, 0.6421], ["Ge", 0.8404, 0.0002, 0.9504], ["O", 0.8373, 0.1508, 0.9669], ["O", 0.516, 0.4939, 0.596], ["O", 0.5281, 0.6956, 0.6382], ["O", 0.7388, 0.8502, 0.8708], ["O", 0.7945, 0.3059, 0.6443], ["Nb", 0.0122, 0.7529, 0.9358], ["O", 0.8432, 0.4605, 0.7874], ["O", 0.0669, 0.7282, 0.6946], ["Nb", 0.1552, 0.5109, 0.8424], ["O", 0.6146, 0.5295, 0.9113], ["O", 0.9685, 0.474, 0.8365], ["O", 0.5793, 0.75, 0.9202], ["O", 0.1653, 0.8155, 0.5958], ["O", 0.5118, 0.7086, 0.8038], ["O", 0.7096, 0.8497, 0.7472], ["Ge", 0.8454, 0.9109, 0.7222], ["O", 0.0151, 0.0205, 0.5964], ["O", 0.629, 0.4934, 0.6416], ["Ge", 0.9716, 0.1866, 0.6832], ["O", 0.4813, 0.4808, 0.7818], ["O", 0.9536, 0.4842, 0.7378], ["O", 0.81, 0.1714, 0.5955], ["O", 0.8125, 0.6808, 0.5964], ["O", 0.253, 0.4533, 0.752], ["O", 0.6653, 0.3553, 0.9649], ["Nb", 0.133, 0.1677, 0.6231], ["O", 0.1064, 0.6551, 0.9257], ["O", 0.6442, 0.8162, 0.5959], ["Nb", 0.4838, 0.3226, 0.6232], ["Nb", 0.6815, 0.6749, 0.6256], ["O", 0.2808, 0.709, 0.8426], ["O", 0.3396, 0.6709, 0.9663], ["O", 0.6835, 0.855, 0.9675], ["O", 0.1184, 0.0114, 0.6479], ["O", 0.3371, 0.6807, 0.5959], ["O", 0.9173, 0.3072, 0.6929], ["O", 0.8603, 0.8622, 0.9295], ["O", 0.5005, 0.5239, 0.965], ["O", 0.279, 0.6788, 0.7879], ["Nb", 0.6248, 0.3695, 0.9267], ["O", 0.6259, 0.9838, 0.6386], ["O", 0.7499, 0.7028, 0.7922], ["O", 0.9531, 0.1325, 0.8631], ["Nb", 0.5199, 0.0958, 0.7696], ["Nb", 0.6666, 0.1553, 0.6222], ["O", 0.3335, 0.7927, 0.6388], ["O", 0.8224, 0.4949, 0.6889], ["Ge", 0.456, 0.6331, 0.9442], ["Nb", 0.1527, 0.6732, 0.6231], ["O", 0.2528, 0.183, 0.7531], ["O", 0.7369, 0.5494, 0.7461], ["Nb", 0.4091, 0.841, 0.8118], ["O", 0.5558, 0.9185, 0.8396], ["O", 0.0305, 0.5209, 0.5962], ["Nb", 0.849, 0.3211, 0.7607], ["O", 0.7468, 0.354, 0.9069], ["O", 0.8892, 0.69, 0.9027], ["O", 0.8589, 0.7741, 0.7053], ["O", 0.485, 0.0167, 0.9648], ["O", 0.5591, 0.9317, 0.7806], ["O", 0.3236, 0.1819, 0.5958], ["O", 0.1493, 0.9902, 0.7005], ["Nb", 0.3378, 0.5337, 0.7861], ["O", 0.4382, 0.2061, 0.915], ["O", 0.7457, 0.1878, 0.8509], ["Nb", 0.0212, 0.2263, 0.8969], ["Nb", 0.6923, 0.8391, 0.7862], ["O", 0.5076, 0.1784, 0.6387], ["Nb", 0.0093, 0.8433, 0.6675], ["Nb", 0.7728, 0.3357, 0.8249], ["O", 0.8627, 0.6702, 0.9649], ["Nb", 0.1744, 0.9781, 0.7364], ["O", 0.048, 0.7915, 0.7471], ["O", 0.0082, 0.1896, 0.6486], ["O", 0.2155, 0.4214, 0.8148], ["O", 0.3882, 0.9986, 0.8026], ["O", 0.5065, 0.9843, 0.5955], ["O", 0.1518, 0.4158, 0.8728], ["Ge", 0.9109, 0.4264, 0.6686], ["O", 0.73, 0.2017, 0.7955], ["O", 0.8259, 0.7968, 0.6512], ["O", 0.6553, 0.4113, 0.8247], ["O", 0.1494, 0.8441, 0.9669], ["Nb", 0.2602, 0.1187, 0.9315], ["O", 0.6874, 0.1784, 0.743], ["O", 0.1733, 0.211, 0.9126], ["Nb", 0.7355, 0.7366, 0.9026], ["O", 0.9994, 0.0212, 0.7427], ["O", 0.3161, 0.1765, 0.9674], ["O", 0.8677, 0.086, 0.9171]]}, "structure_after_r2scan": {"lattice_angstrom": [[9.228, 5.328, 0.0], [-9.228, 5.328, 0.0], [0.0, 0.0, 48.74]], "sites_fractional": [["Si", 0.0042, 0.5003, 0.5626], ["Si", 0.1642, 0.8276, 0.5631], ["Si", 0.0003, 0.9996, 0.5617], ["Si", 0.1637, 0.3292, 0.5619], ["Si", 0.3329, 0.6652, 0.5615], ["Si", 0.3302, 0.1656, 0.5617], ["Si", 0.5014, 0.4969, 0.5623], ["Si", 0.6632, 0.829, 0.5616], ["Si", 0.4988, 0.9946, 0.5617], ["Si", 0.6612, 0.3265, 0.5618], ["Si", 0.8299, 0.6669, 0.5628], ["Si", 0.8298, 0.1657, 0.5617], ["C", 0.1672, 0.6653, 0.5486], ["C", 0.3314, 0.9976, 0.5506], ["C", 0.1654, 0.165, 0.5484], ["C", 0.3328, 0.4971, 0.5503], ["C", 0.4987, 0.8301, 0.5485], ["C", 0.4979, 0.3305, 0.5489], ["C", 0.6646, 0.6643, 0.5488], ["C", 0.8314, 0.9979, 0.55], ["C", 0.6634, 0.163, 0.5485], ["C", 0.8322, 0.4978, 0.5513], ["C", 0.9991, 0.8313, 0.55], ["C", 0.9986, 0.3314, 0.5495], ["Si", 0.1668, 0.6666, 0.5104], ["Si", 0.3328, 0.9994, 0.5111], ["Si", 0.1665, 0.1665, 0.5103], ["Si", 0.3333, 0.4994, 0.5109], ["Si", 0.4997, 0.8327, 0.5103], ["Si", 0.4995, 0.3328, 0.5105], ["Si", 0.6661, 0.6662, 0.5105], ["Si", 0.8329, 0.9995, 0.5108], ["Si", 0.6659, 0.1659, 0.5103], ["Si", 0.8332, 0.4997, 0.5113], ["Si", 0.9999, 0.8328, 0.511], ["Si", 0.9998, 0.3331, 0.5107], ["C", 0.1667, 0.5, 0.4978], ["C", 0.3333, 0.8333, 0.4978], ["C", 0.1667, 1.0, 0.4978], ["C", 0.3333, 0.3333, 0.4978], ["C", 0.5, 0.6667, 0.4978], ["C", 0.5, 0.1667, 0.4978], ["C", 0.6667, 0.5, 0.4978], ["C", 0.8333, 0.8333, 0.4978], ["C", 0.6667, 1.0, 0.4978], ["C", 0.8333, 0.3333, 0.4978], ["C", 0.0, 0.6667, 0.4978], ["C", 0.0, 0.1667, 0.4978], ["Si", 0.1667, 0.5, 0.4589], ["Si", 0.3333, 0.8333, 0.4589], ["Si", 0.1667, 1.0, 0.4589], ["Si", 0.3333, 0.3333, 0.4589], ["Si", 0.5, 0.6667, 0.4589], ["Si", 0.5, 0.1667, 0.4589], ["Si", 0.6667, 0.5, 0.4589], ["Si", 0.8333, 0.8333, 0.4589], ["Si", 0.6667, 1.0, 0.4589], ["Si", 0.8333, 0.3333, 0.4589], ["Si", 0.0, 0.6667, 0.4589], ["Si", 0.0, 0.1667, 0.4589], ["C", 0.1667, 0.6667, 0.446], ["C", 0.3333, 0.0, 0.446], ["C", 0.1667, 0.1667, 0.446], ["C", 0.3333, 0.5, 0.446], ["C", 0.5, 0.8333, 0.446], ["C", 0.5, 0.3333, 0.446], ["C", 0.6667, 0.6667, 0.446], ["C", 0.8333, 0.0, 0.446], ["C", 0.6667, 0.1667, 0.446], ["C", 0.8333, 0.5, 0.446], ["C", 0.0, 0.8333, 0.446], ["C", 0.0, 0.3333, 0.446], ["Si", 0.1667, 0.6667, 0.4073], ["Si", 0.3333, 0.0, 0.4073], ["Si", 0.1667, 0.1667, 0.4073], ["Si", 0.3333, 0.5, 0.4073], ["Si", 0.5, 0.8333, 0.4073], ["Si", 0.5, 0.3333, 0.4073], ["Si", 0.6667, 0.6667, 0.4073], ["Si", 0.8333, 0.0, 0.4073], ["Si", 0.6667, 0.1667, 0.4073], ["Si", 0.8333, 0.5, 0.4073], ["Si", 0.0, 0.8333, 0.4073], ["Si", 0.0, 0.3333, 0.4073], ["C", 1.0, 0.5, 0.3945], ["C", 0.1667, 0.8333, 0.3945], ["C", 0.0, 0.0, 0.3945], ["C", 0.1667, 0.3333, 0.3945], ["C", 0.3333, 0.6667, 0.3945], ["C", 0.3333, 0.1667, 0.3945], ["C", 0.5, 0.5, 0.3945], ["C", 0.6667, 0.8333, 0.3945], ["C", 0.5, 1.0, 0.3945], ["C", 0.6667, 0.3333, 0.3945], ["C", 0.8333, 0.6667, 0.3945], ["C", 0.8333, 0.1667, 0.3945], ["Si", 1.0, 0.5, 0.3556], ["Si", 0.1667, 0.8333, 0.3556], ["Si", 0.0, 0.0, 0.3556], ["Si", 0.1667, 0.3333, 0.3556], ["Si", 0.3333, 0.6667, 0.3556], ["Si", 0.3333, 0.1667, 0.3556], ["Si", 0.5, 0.5, 0.3556], ["Si", 0.6667, 0.8333, 0.3556], ["Si", 0.5, 1.0, 0.3556], ["Si", 0.6667, 0.3333, 0.3556], ["Si", 0.8333, 0.6667, 0.3556], ["Si", 0.8333, 0.1667, 0.3556], ["C", 0.1667, 0.6667, 0.3427], ["C", 0.3333, 0.0, 0.3427], ["C", 0.1667, 0.1667, 0.3427], ["C", 0.3333, 0.5, 0.3427], ["C", 0.5, 0.8333, 0.3427], ["C", 0.5, 0.3333, 0.3427], ["C", 0.6667, 0.6667, 0.3427], ["C", 0.8333, 0.0, 0.3427], ["C", 0.6667, 0.1667, 0.3427], ["C", 0.8333, 0.5, 0.3427], ["C", 0.0, 0.8333, 0.3427], ["C", 0.0, 0.3333, 0.3427], ["H", 0.1667, 0.6667, 0.3207], ["H", 0.3333, 0.0, 0.3207], ["H", 0.1667, 0.1667, 0.3207], ["H", 0.3333, 0.5, 0.3207], ["H", 0.5, 0.8333, 0.3207], ["H", 0.5, 0.3333, 0.3207], ["H", 0.6667, 0.6667, 0.3207], ["H", 0.8333, 0.0, 0.3207], ["H", 0.6667, 0.1667, 0.3207], ["H", 0.8333, 0.5, 0.3207], ["H", 0.0, 0.8333, 0.3207], ["H", 0.0, 0.3333, 0.3207], ["Si", 0.9964, 0.4981, 0.0011], ["Si", 0.1645, 0.8393, 0.0005], ["Si", 0.9982, 0.004, 0.0014], ["Si", 0.1623, 0.3389, 0.0001], ["Si", 0.3336, 0.6708, 0.0002], ["Si", 0.3278, 0.1724, 0.0016], ["Si", 0.499, 0.5066, 0.9995], ["Si", 0.6683, 0.8401, 0.0004], ["Si", 0.4891, 0.0055, 0.997], ["Si", 0.6653, 0.3377, 0.9988], ["Si", 0.839, 0.6694, 0.9991], ["Si", 0.8311, 0.1647, 0.9992], ["C", 0.1657, 0.6703, 0.0121], ["C", 0.3297, 0.005, 0.0135], ["C", 0.1633, 0.1724, 0.0134], ["C", 0.3326, 0.5039, 0.013], ["C", 0.4986, 0.8401, 0.0113], ["C", 0.4988, 0.3385, 0.0119], ["C", 0.6688, 0.6704, 0.0116], ["C", 0.8318, 0.0022, 0.0141], ["C", 0.6627, 0.1681, 0.0105], ["C", 0.831, 0.5011, 0.0128], ["C", 0.9987, 0.8366, 0.0133], ["C", 0.9951, 0.3322, 0.0136], ["Si", 0.1668, 0.6674, 0.0514], ["Si", 0.333, 0.0007, 0.0518], ["Si", 0.1658, 0.1678, 0.0519], ["Si", 0.3332, 0.5005, 0.0516], ["Si", 0.4998, 0.8353, 0.051], ["Si", 0.5001, 0.3345, 0.0513], ["Si", 0.6676, 0.6672, 0.0511], ["Si", 0.8331, 0.0003, 0.0521], ["Si", 0.6658, 0.1666, 0.0505], ["Si", 0.8325, 0.4997, 0.0515], ["Si", 0.9995, 0.8335, 0.0518], ["Si", 0.9988, 0.3323, 0.0518], ["C", 0.1667, 0.5, 0.0645], ["C", 0.3333, 0.8333, 0.0645], ["C", 0.1667, 1.0, 0.0645], ["C", 0.3333, 0.3333, 0.0645], ["C", 0.5, 0.6667, 0.0645], ["C", 0.5, 0.1667, 0.0645], ["C", 0.6667, 0.5, 0.0645], ["C", 0.8333, 0.8333, 0.0645], ["C", 0.6667, 1.0, 0.0645], ["C", 0.8333, 0.3333, 0.0645], ["C", 0.0, 0.6667, 0.0645], ["C", 0.0, 0.1667, 0.0645], ["Si", 0.1667, 0.5, 0.1033], ["Si", 0.3333, 0.8333, 0.1033], ["Si", 0.1667, 1.0, 0.1033], ["Si", 0.3333, 0.3333, 0.1033], ["Si", 0.5, 0.6667, 0.1033], ["Si", 0.5, 0.1667, 0.1033], ["Si", 0.6667, 0.5, 0.1033], ["Si", 0.8333, 0.8333, 0.1033], ["Si", 0.6667, 1.0, 0.1033], ["Si", 0.8333, 0.3333, 0.1033], ["Si", 0.0, 0.6667, 0.1033], ["Si", 0.0, 0.1667, 0.1033], ["C", 0.1667, 0.6667, 0.1163], ["C", 0.3333, 0.0, 0.1163], ["C", 0.1667, 0.1667, 0.1163], ["C", 0.3333, 0.5, 0.1163], ["C", 0.5, 0.8333, 0.1163], ["C", 0.5, 0.3333, 0.1163], ["C", 0.6667, 0.6667, 0.1163], ["C", 0.8333, 0.0, 0.1163], ["C", 0.6667, 0.1667, 0.1163], ["C", 0.8333, 0.5, 0.1163], ["C", 0.0, 0.8333, 0.1163], ["C", 0.0, 0.3333, 0.1163], ["Si", 0.1667, 0.6667, 0.155], ["Si", 0.3333, 0.0, 0.155], ["Si", 0.1667, 0.1667, 0.155], ["Si", 0.3333, 0.5, 0.155], ["Si", 0.5, 0.8333, 0.155], ["Si", 0.5, 0.3333, 0.155], ["Si", 0.6667, 0.6667, 0.155], ["Si", 0.8333, 0.0, 0.155], ["Si", 0.6667, 0.1667, 0.155], ["Si", 0.8333, 0.5, 0.155], ["Si", 0.0, 0.8333, 0.155], ["Si", 0.0, 0.3333, 0.155], ["C", 1.0, 0.5, 0.1678], ["C", 0.1667, 0.8333, 0.1678], ["C", 0.0, 0.0, 0.1678], ["C", 0.1667, 0.3333, 0.1678], ["C", 0.3333, 0.6667, 0.1678], ["C", 0.3333, 0.1667, 0.1678], ["C", 0.5, 0.5, 0.1678], ["C", 0.6667, 0.8333, 0.1678], ["C", 0.5, 1.0, 0.1678], ["C", 0.6667, 0.3333, 0.1678], ["C", 0.8333, 0.6667, 0.1678], ["C", 0.8333, 0.1667, 0.1678], ["Si", 1.0, 0.5, 0.2066], ["Si", 0.1667, 0.8333, 0.2066], ["Si", 0.0, 0.0, 0.2066], ["Si", 0.1667, 0.3333, 0.2066], ["Si", 0.3333, 0.6667, 0.2066], ["Si", 0.3333, 0.1667, 0.2066], ["Si", 0.5, 0.5, 0.2066], ["Si", 0.6667, 0.8333, 0.2066], ["Si", 0.5, 1.0, 0.2066], ["Si", 0.6667, 0.3333, 0.2066], ["Si", 0.8333, 0.6667, 0.2066], ["Si", 0.8333, 0.1667, 0.2066], ["C", 0.1667, 0.6667, 0.2196], ["C", 0.3333, 0.0, 0.2196], ["C", 0.1667, 0.1667, 0.2196], ["C", 0.3333, 0.5, 0.2196], ["C", 0.5, 0.8333, 0.2196], ["C", 0.5, 0.3333, 0.2196], ["C", 0.6667, 0.6667, 0.2196], ["C", 0.8333, 0.0, 0.2196], ["C", 0.6667, 0.1667, 0.2196], ["C", 0.8333, 0.5, 0.2196], ["C", 0.0, 0.8333, 0.2196], ["C", 0.0, 0.3333, 0.2196], ["H", 0.1667, 0.6667, 0.2415], ["H", 0.3333, 0.0, 0.2415], ["H", 0.1667, 0.1667, 0.2415], ["H", 0.3333, 0.5, 0.2415], ["H", 0.5, 0.8333, 0.2415], ["H", 0.5, 0.3333, 0.2415], ["H", 0.6667, 0.6667, 0.2415], ["H", 0.8333, 0.0, 0.2415], ["H", 0.6667, 0.1667, 0.2415], ["H", 0.8333, 0.5, 0.2415], ["H", 0.0, 0.8333, 0.2415], ["H", 0.0, 0.3333, 0.2415], ["O", 0.9965, 0.4849, 0.9681], ["Nb", 0.7, 0.4495, 0.7787], ["Nb", 0.9589, 0.6011, 0.7194], ["O", 0.1584, 0.3581, 0.9669], ["O", 0.3932, 0.9508, 0.7388], ["O", 0.317, 0.2904, 0.6406], ["Nb", 0.7972, 0.9747, 0.8469], ["O", 0.0215, 0.2175, 0.7585], ["O", 0.1572, 0.3122, 0.5956], ["O", 0.5839, 0.2285, 0.7695], ["O", 0.1488, 0.9178, 0.9185], ["O", 0.1029, 0.5083, 0.6497], ["O", 0.3021, 0.5213, 0.9225], ["Ge", 0.4993, 0.822, 0.6187], ["O", 0.8567, 0.9862, 0.6948], ["O", 0.1446, 0.2202, 0.6999], ["O", 0.6344, 0.2981, 0.5953], ["O", 0.8467, 0.9357, 0.8113], ["Nb", 0.1227, 0.4755, 0.9403], ["O", 0.9953, 0.0077, 0.9678], ["O", 0.0184, 0.3461, 0.9135], ["Nb", 0.1735, 0.2081, 0.7367], ["O", 0.0363, 0.7047, 0.6452], ["Ge", 0.8419, 0.9906, 0.95], ["O", 0.8333, 0.1418, 0.966], ["O", 0.5175, 0.4905, 0.596], ["O", 0.532, 0.6934, 0.6376], ["O", 0.7439, 0.8114, 0.8697], ["O", 0.8044, 0.3028, 0.6437], ["Nb", 0.0036, 0.7379, 0.9344], ["O", 0.8709, 0.4151, 0.7847], ["O", 0.1279, 0.7192, 0.7017], ["Nb", 0.1863, 0.4615, 0.8398], ["O", 0.6045, 0.5031, 0.9112], ["O", 0.0004, 0.4253, 0.8333], ["O", 0.5746, 0.732, 0.9197], ["O", 0.1621, 0.808, 0.5963], ["O", 0.543, 0.6633, 0.8012], ["O", 0.7428, 0.8056, 0.7462], ["Ge", 0.8722, 0.8792, 0.7204], ["O", 0.0147, 0.018, 0.5951], ["O", 0.6309, 0.4885, 0.6416], ["Ge", 0.9784, 0.1578, 0.6816], ["O", 0.5114, 0.43, 0.7815], ["O", 0.9779, 0.4468, 0.7363], ["O", 0.8134, 0.1709, 0.5949], ["O", 0.8142, 0.6767, 0.596], ["O", 0.2993, 0.4051, 0.7483], ["O", 0.6609, 0.3471, 0.9651], ["Nb", 0.1388, 0.1659, 0.6205], ["O", 0.1031, 0.6412, 0.9266], ["O", 0.6457, 0.8128, 0.5955], ["Nb", 0.4858, 0.3179, 0.6233], ["Nb", 0.6818, 0.6678, 0.6246], ["O", 0.3127, 0.66, 0.8383], ["O", 0.3386, 0.6679, 0.9658], ["O", 0.6783, 0.8525, 0.9666], ["O", 0.1235, 0.9952, 0.6423], ["O", 0.3391, 0.6775, 0.5955], ["O", 0.9306, 0.2834, 0.6907], ["O", 0.8518, 0.8356, 0.93], ["O", 0.4999, 0.5202, 0.9653], ["O", 0.3174, 0.6336, 0.7827], ["Nb", 0.621, 0.347, 0.9268], ["O", 0.6339, 0.9836, 0.638], ["O", 0.7793, 0.6554, 0.791], ["O", 0.9797, 0.0841, 0.8632], ["Nb", 0.5454, 0.0417, 0.764], ["Nb", 0.6727, 0.1549, 0.6217], ["O", 0.3413, 0.7929, 0.6379], ["O", 0.8682, 0.4955, 0.687], ["Ge", 0.4485, 0.621, 0.9442], ["Nb", 0.1634, 0.6651, 0.6218], ["O", 0.2929, 0.1314, 0.743], ["O", 0.7641, 0.5122, 0.7445], ["Nb", 0.4435, 0.7983, 0.8089], ["O", 0.589, 0.8824, 0.8346], ["O", 0.0335, 0.5155, 0.5956], ["Nb", 0.8824, 0.2749, 0.7577], ["O", 0.7562, 0.3447, 0.9088], ["O", 0.8802, 0.6592, 0.9034], ["O", 0.8893, 0.748, 0.7024], ["O", 0.4473, 0.0126, 0.9639], ["O", 0.5928, 0.8872, 0.777], ["O", 0.3233, 0.1794, 0.5956], ["O", 0.1631, 0.9659, 0.6939], ["Nb", 0.3687, 0.4877, 0.7829], ["O", 0.4489, 0.1646, 0.9177], ["O", 0.774, 0.1452, 0.8482], ["Nb", 0.0496, 0.1945, 0.8983], ["Nb", 0.7264, 0.7948, 0.7851], ["O", 0.5122, 0.1758, 0.6388], ["Nb", 0.0167, 0.8403, 0.6637], ["Nb", 0.8032, 0.29, 0.8216], ["O", 0.872, 0.6664, 0.9659], ["Nb", 0.2008, 0.9231, 0.7285], ["O", 0.0612, 0.7693, 0.7483], ["O", 0.0049, 0.1648, 0.6466], ["O", 0.2436, 0.3745, 0.8114], ["O", 0.4209, 0.9529, 0.7975], ["O", 0.5102, 0.9825, 0.5954], ["O", 0.1832, 0.3719, 0.8708], ["Ge", 0.9396, 0.4117, 0.6665], ["O", 0.775, 0.1589, 0.7924], ["O", 0.8326, 0.7949, 0.649], ["O", 0.6798, 0.3578, 0.8217], ["O", 0.1633, 0.857, 0.9667], ["Nb", 0.3021, 0.0434, 0.9419], ["O", 0.7251, 0.127, 0.7398], ["O", 0.1809, 0.1765, 0.9161], ["Nb", 0.7263, 0.7092, 0.9037], ["O", 0.0326, 0.9905, 0.7386], ["O", 0.311, 0.1753, 0.9677], ["O", 0.8738, 0.0662, 0.9163]]}, "definitions": "The barrier for holes is the channel's valence edge less the insulator's, and that for electrons is the insulator's conduction edge less the channel's. By our own rule, the glass's valence edge passes over one filled level for every 20 anions, which in oxides usually puts it 0.2 to 0.7 eV under the highest, and with nitrogen can put it further. Its conduction edge passes over up to as many empty levels that are spread over fewer than ten atoms.", "run_times": ["r²SCAN and HSE06 on the channel's crystal (8 atoms): 8 s on 16 vCPUs (Intel Xeon).", "melt, quench and vibrations of the glass with PET-MAD, 6 runs (102 atoms): 1,101 to 1,796 s each on 4 vCPUs (AMD EPYC, Intel Xeon).", "r²SCAN relaxation of the glass in the DFT code, 6 runs (102 atoms): 315 to 978 s each on 16 vCPUs (AMD EPYC, Intel Xeon).", "levels of the glass in the DFT code, once with HSE06 and twice with dielectric-dependent PBE0, 6 runs (102 atoms): 487 to 1,802 s each on 16 vCPUs (Intel Xeon).", "melt and quench of the insulator on the channel with PET-MAD, 10 runs (282 atoms): 559 to 1,626 s each on 16 vCPUs (AMD EPYC, Intel Xeon).", "r²SCAN relaxation of the stack in the DFT code, 10 runs (378 atoms): 325 to 1,506 s each on 16 vCPUs (Intel Xeon)."]}